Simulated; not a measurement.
{"formula": "Li2Cu2(SO4)3", "space_group": "C2/c", "property": "electric field gradients and quadrupole couplings", "method": {"name": "r²SCAN+U (U = 3 eV on Cu)", "program": "dft", "known_error": "In our tests on 74 crystals, none a known magnet or with a U, 83 quadrupole couplings lay typically 10% from the measured ones, but small ones can be far off, and in four salts with nearly degenerate d orbitals Fe's Mössbauer splittings were mostly 1.6 to 3 times too large."}, "notes": ["The gradients are for atoms at rest. Vzz is the tensor's principal value of largest size. A coupling is the size of eQVzz/h, for the isotope's tabulated quadrupole moment Q (Stone, IAEA, INDC(NDS)-0833, 2021). A site's number counts its element's sites in the structure's order.", "The gradients are those of the magnetic state, whose order, uneven filling of the orbitals or slight distortion can give a site a gradient or an asymmetry that the structure's symmetry forbids. Where it makes a site's atoms differ, the largest is given. An NQR line leaves out the hyperfine field of that order, which would split it.", "The remaining notes are on the crystal's structure and ground state.", "In our tests on ten oxides and oxychlorides of divalent Cu, the gap in r²SCAN with a U missed measured ones by 0.4 eV on average, and was from 1.0 too narrow to 0.4 too wide.", "r²SCAN+U can choose the wrong magnetic order, or give one to a crystal that really has none."], "caution": "Some of these results are doubtful; see the notes after them.", "structure": {"cell": {"a": 13.257, "b": 8.352, "c": 9.137, "beta": 120.32}, "sites": [["Li", "8f", 0.2303, 0.093, 0.0455], ["Cu", "8f", 0.1164, 0.2509, 0.5305], ["S", "4e", 0, 0.9557, 0.25], ["S", "8f", 0.1477, 0.3927, 0.1722], ["O", "8f", 0.0244, 0.3721, 0.1191], ["O", "8f", 0.0672, 0.1409, 0.6971], ["O", "8f", 0.0878, 0.0568, 0.394], ["O", "8f", 0.178, 0.433, 0.6896], ["O", "8f", 0.1784, 0.3156, 0.0561], ["O", "8f", 0.2184, 0.3311, 0.3495]], "relaxed_in": "r²SCAN+U (U = 3 eV on Cu)", "starting_structure": "a calculated one from the Materials Project"}, "values": {"sites": {"Li": {"Vzz_1e21_V_per_m2": 0.067, "asymmetry": 0.91, "isotope": "7Li", "quadrupole_coupling_size_MHz": 0.065, "highest_NQR_line_MHz": 0.037}, "Cu": {"Vzz_1e21_V_per_m2": -23.0, "asymmetry": 0.18, "Vzz_axis": "towards a neighbouring O", "isotope": "63Cu", "quadrupole_coupling_size_MHz": 122, "highest_NQR_line_MHz": 61.5}, "S1": {"Vzz_1e21_V_per_m2": -2.71, "asymmetry": 0.89, "isotope": "33S", "quadrupole_coupling_size_MHz": 4.55, "highest_NQR_line_MHz": 2.56}, "S2": {"Vzz_1e21_V_per_m2": 1.0, "asymmetry": 0.8, "isotope": "33S", "quadrupole_coupling_size_MHz": 1.68, "highest_NQR_line_MHz": 0.927}, "O1": {"Vzz_1e21_V_per_m2": 14.8, "asymmetry": 0.17, "isotope": "17O", "quadrupole_coupling_size_MHz": 9.18, "highest_NQR_line_MHz": 2.74}, "O2": {"Vzz_1e21_V_per_m2": 14.0, "asymmetry": 0.09, "isotope": "17O", "quadrupole_coupling_size_MHz": 8.68, "highest_NQR_line_MHz": 2.6}, "O3": {"Vzz_1e21_V_per_m2": 14.8, "asymmetry": 0.32, "isotope": "17O", "quadrupole_coupling_size_MHz": 9.17, "highest_NQR_line_MHz": 2.7}, "O4": {"Vzz_1e21_V_per_m2": 14.1, "asymmetry": 0.34, "isotope": "17O", "quadrupole_coupling_size_MHz": 8.74, "highest_NQR_line_MHz": 2.57}, "O5": {"Vzz_1e21_V_per_m2": 13.5, "asymmetry": 0.17, "isotope": "17O", "quadrupole_coupling_size_MHz": 8.33, "highest_NQR_line_MHz": 2.48}, "O6": {"Vzz_1e21_V_per_m2": 13.8, "asymmetry": 0.34, "isotope": "17O", "quadrupole_coupling_size_MHz": 8.55, "highest_NQR_line_MHz": 2.51}}}, "ground_state": {"method": "r²SCAN+U", "program": "dft", "energy_above_hull_meV_per_atom": 27, "magnetic_order": "antiferromagnetic"}, "notes_on_the_results": {"notes": ["By Löwdin's projections, Cu's d orbitals hold 9.20 electrons, and dxy + dx²−y² − (dxz + dyz)/2 − dz² is −0.73, with z along the axis of Vzz. These counts move charge from anions to cations, so they compare only between sites with like neighbours, and to about 0.03 electron. A positive imbalance makes Vzz more positive, but uneven p orbitals, which aren't counted, often outweigh it.", "Where the asymmetry is near 1, Vzz's sign and axis say little.", "The remaining notes are on the crystal's structure and ground state.", "The electrons with a U may settle in several states, and this is the lowest that a search found in this cell."]}, "run_times": {"this_property": ["r²SCAN+U single point with electric field gradients (76 atoms, 48 k-points, spin-polarised): 87 s on 16 vCPUs (Intel Xeon).", "r²SCAN+U single point (76 atoms, 48 k-points, spin-polarised): 2.5 min on 16 vCPUs (Intel Xeon).", "Together these used 64 vCPU-minutes."]}}